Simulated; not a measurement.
{"formula": "SrGa2Br8", "space_group": "C2/m", "property": "spin–orbit splittings at the band edges", "method": {"name": "r²SCAN with spin–orbit coupling", "program": "dft", "known_error": "In our tests on 11 semiconductors with no atom heavier than tellurium, r²SCAN's split-off energies were typically 5% under the measured ones (in Carrier and Wei, arXiv:cond-mat/0403409), while its gaps are usually too narrow, and its spin splittings have had only one test against measurement (Sakano et al., arXiv:1205.3005)."}, "notes": ["The bands, and so the gap, were made self-consistent with spin–orbit coupling, with no atom moved.", "The crystal has an inversion, which with time reversal keeps every level twofold, so no band's spins are split.", "The remaining notes are on the crystal's structure and ground state.", "The gap of a halide in r²SCAN+rVV10 is typically 25 to 35% too narrow, by our tests."], "caution": "The crystal's structure or ground state is in some doubt; see the notes after the results.", "values": {"r²SCAN_gap_without_the_coupling_eV": 3.6, "r²SCAN_gap_with_the_coupling_eV": 3.49, "valence_top_at": "Γ", "conduction_bottom_at": "Γ", "valence_spin_splitting_meV": 0, "valence_spin_splitting_coefficient_α_eV_Å": 0, "conduction_spin_splitting_meV": 0, "conduction_spin_splitting_coefficient_α_eV_Å": 0}, "structure": {"cell": {"a": 13.382, "b": 7.913, "c": 7.21, "beta": 103.98}, "sites": [["Sr", "2a", 0, 0, 0], ["Ga", "4i", 0.2009, 0, 0.6791], ["Br", "4i", 0.1808, 0, 0.3445], ["Br", "4i", 0.3773, 0, 0.7965], ["Br", "8j", 0.1152, 0.2326, 0.7723]], "relaxed_in": "r²SCAN+rVV10", "starting_structure": "a calculated one from the Open Quantum Materials Database"}, "ground_state": {"method": "r²SCAN+rVV10", "program": "dft", "energy_above_hull_meV_per_atom": 35, "magnetic_order": "none"}, "notes_on_the_results": {"notes": ["Without the coupling, neither edge is a threefold level that lies clear of the other bands, so no split-off energy is given.", "The remaining notes are on the crystal's structure and ground state.", "The crystal's relaxation moved far from the starting structure.", "The crystal lies 35 meV per atom above another structure of this formula, one built by analogy with a form of SrAl₂Cl₈, in space group P2/c."]}, "run_times": {"this_property": ["r²SCAN single point, 2 runs (11 atoms): 5 s (30 k-points) and 11 s (5×5×5 k-mesh) on 4 vCPUs (AMD EPYC).", "r²SCAN single point with band energies (11 atoms, 30 k-points, bands at 62 k-points): 12 s on 16 vCPUs (Intel Xeon).", "r²SCAN single point with band energies, 2 runs (11 atoms, 30 k-points): 5 s (bands at 5 k-points) and 8 s (bands at 15 k-points) on 4 vCPUs (AMD EPYC).", "r²SCAN+SOC single point with band energies (11 atoms, 30 k-points, with a search for the band edges over many further k-points): 15 s on 16 vCPUs (Intel Xeon).", "Together these used 9.1 vCPU-minutes."]}}